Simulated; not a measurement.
{"material": "amorphous Ta₀.₉Al₀.₁O₂.₄ on monolayer WSe₂", "family": "amorphous insulators on monolayer channels", "design": {"channel": "WSe2", "host": "Ta", "guest": "Al", "share": 0.1, "nitrogen": 0}, "what": "one cell of amorphous Ta₀.₉Al₀.₁O₂.₄", "formula": "Al3Ta27O72", "method": "Quenched from the melt with the learned potential PET-MAD, which also gave the vibrations, and relaxed with its cell in r²SCAN (our DFT code). The gap with vibrations is from one snapshot, so its difference from the gap at rest is noisy. A gap is at Γ. It passes over one filled level for every 20 anions, and up to as many empty ones that are spread over fewer than ten atoms. The optical permittivity is from r²SCAN in VASP.", "check_against_measurements": {"summary": "This method failed its check, against 20 barriers for holes by photoemission on MoS₂ and WS₂ of one or more layers. A change of insulator was 1.31 eV off (root mean square), where 0.5 was allowed and predicting no change gives 1.28. The values were 1.0 eV off, and the worst, one each of TiO₂ and ZnO, 2.5 eV. Three changes of channel on silica were 0.95 eV off, against 0.57. Six conduction edges by internal photoemission were from 0.4 eV too low to 1.4 eV too high. These figures are from before hydrogen was tethered to the anions in the melt. The channel's gap, which the barrier for electrons subtracts, is unchecked, as are the density, the permittivity and the bonds.", "properties": {}}, "caveats": ["By our own rule, a cell is partly crystallised if its cations' strongest Bragg peak is over half a perfect crystal's. Glassy ones have 0.15 to 0.4 of it, and some lie between.", "The hybrid's gaps of these glasses can miss those of real films by about 2 eV either way. Silica's is 9.9 eV against a measured 8.9 (Afanas'ev and Stesmans, 2000)."], "quench_ps": 14.4, "partly_crystallised": false, "density_g_cm3": 6.417, "optical_permittivity_zz": 3.776, "gap_ev": {"r2scan": 3.922, "hse06": 4.975, "dielectric_dependent_pbe0": 5.878, "dielectric_dependent_pbe0_with_vibrations": 5.748}, "cations": {"Al": {"anions_around": 4.0, "median_bond_angstrom": 1.746}, "Ta": {"anions_around": 5.407, "median_bond_angstrom": 1.944}}, "largest_force_left_ev_angstrom": 0.048, "structure_from_learned_potential": {"lattice_angstrom": [[11.626, 0.0, 0.0], [0.0, 11.626, 0.0], [0.0, 0.0, 11.626]], "sites_fractional": [["O", 0.1323, 0.7535, 0.8557], ["O", 0.7935, 0.7416, 0.5243], ["O", 0.3454, 0.2099, 0.2584], ["O", 0.7051, 0.9487, 0.8958], ["Ta", 0.7529, 0.0285, 0.762], ["O", 0.1598, 0.3365, 0.3274], ["O", 0.5409, 0.7635, 0.0047], ["O", 0.2153, 0.5106, 0.4687], ["O", 0.7191, 0.6561, 0.2963], ["Ta", 0.0389, 0.7182, 0.7206], ["Al", 0.8246, 0.6565, 0.4007], ["Ta", 0.3804, 0.3723, 0.6878], ["O", 0.7349, 0.8763, 0.6746], ["O", 0.6867, 0.1743, 0.7513], ["Ta", 0.1047, 0.7761, 0.0118], ["O", 0.9054, 0.5537, 0.199], ["O", 0.714, 0.5212, 0.6882], ["Ta", 0.4021, 0.7463, 0.11], ["O", 0.9474, 0.121, 0.1087], ["O", 0.076, 0.5596, 0.7173], ["O", 0.5672, 0.2815, 0.9718], ["O", 0.4107, 0.5086, 0.6222], ["O", 0.1639, 0.2341, 0.0993], ["O", 0.2221, 0.0141, 0.7131], ["Ta", 0.3809, 0.0616, 0.1637], ["O", 0.0365, 0.3337, 0.5264], ["Ta", 0.9895, 0.4835, 0.0641], ["Ta", 0.7639, 0.6144, 0.1476], ["O", 0.0649, 0.2296, 0.7703], ["O", 0.5465, 0.197, 0.4008], ["O", 0.1755, 0.7021, 0.3292], ["O", 0.4147, 0.6913, 0.2564], ["O", 0.5553, 0.0817, 0.1702], ["O", 0.7584, 0.1264, 0.2831], ["Ta", 0.3824, 0.1588, 0.4185], ["Ta", 0.0461, 0.3872, 0.7512], ["O", 0.2073, 0.3699, 0.6662], ["Al", 0.6799, 0.8136, 0.9517], ["Ta", 0.3769, 0.0556, 0.7129], ["Ta", 0.6913, 0.3969, 0.0044], ["O", 0.5838, 0.6978, 0.6026], ["O", 0.8648, 0.3255, 0.3495], ["Ta", 0.4142, 0.2791, 0.9462], ["O", 0.4168, 0.0723, 0.5574], ["O", 0.8657, 0.5314, 0.4727], ["Ta", 0.7865, 0.9172, 0.5166], ["Ta", 0.0653, 0.7938, 0.411], ["Ta", 0.506, 0.6323, 0.894], ["Ta", 0.1004, 0.0855, 0.0682], ["O", 0.7519, 0.2921, 0.1165], ["O", 0.3841, 0.2033, 0.7858], ["O", 0.3645, 0.4076, 0.8455], ["O", 0.5453, 0.3427, 0.6957], ["O", 0.7621, 0.3501, 0.8652], ["O", 0.2201, 0.0226, 0.163], ["O", 0.4161, 0.9068, 0.1233], ["O", 0.4684, 0.9547, 0.7777], ["O", 0.0115, 0.6543, 0.0373], ["O", 0.2405, 0.7619, 0.0949], ["O", 0.7401, 0.3127, 0.5535], ["O", 0.2093, 0.1568, 0.4523], ["O", 0.8252, 0.5032, 0.0094], ["Ta", 0.2406, 0.3625, 0.1845], ["Ta", 0.1925, 0.3547, 0.4851], ["O", 0.3564, 0.3038, 0.5167], ["Ta", 0.305, 0.6135, 0.3657], ["O", 0.3752, 0.1345, 0.0163], ["O", 0.9673, 0.3446, 0.1406], ["O", 0.9389, 0.7352, 0.3399], ["O", 0.4249, 0.0216, 0.3341], ["O", 0.1464, 0.9347, 0.3857], ["O", 0.149, 0.4772, 0.1183], ["O", 0.4215, 0.6754, 0.7676], ["O", 0.5839, 0.4951, 0.8981], ["O", 0.0268, 0.8939, 0.7227], ["O", 0.1223, 0.0654, 0.9124], ["O", 0.3633, 0.3617, 0.0725], ["O", 0.8976, 0.3831, 0.6835], ["O", 0.9434, 0.9275, 0.4591], ["O", 0.6574, 0.7131, 0.834], ["Ta", 0.0613, 0.0521, 0.7519], ["Ta", 0.7043, 0.3435, 0.7126], ["O", 0.0425, 0.912, 0.0594], ["O", 0.0286, 0.0966, 0.5931], ["O", 0.077, 0.7368, 0.5582], ["O", 0.8999, 0.0607, 0.8069], ["Ta", 0.8737, 0.2287, 0.2114], ["O", 0.0263, 0.4277, 0.9073], ["Ta", 0.7217, 0.6808, 0.6797], ["Ta", 0.6135, 0.0759, 0.3177], ["O", 0.6706, 0.9427, 0.4047], ["Al", 0.4428, 0.6551, 0.618], ["O", 0.3903, 0.6153, 0.0075], ["O", 0.6384, 0.5151, 0.1161], ["O", 0.9891, 0.1426, 0.3288], ["O", 0.8848, 0.6986, 0.7434], ["Ta", 0.0676, 0.0687, 0.4405], ["O", 0.3702, 0.6875, 0.4908], ["O", 0.3293, 0.4769, 0.2773], ["O", 0.7645, 0.7487, 0.0579], ["Ta", 0.8782, 0.3776, 0.4992], ["O", 0.7902, 0.0571, 0.5885]]}, "structure_after_r2scan": {"lattice_angstrom": [[11.982, 0.072, -0.185], [0.072, 11.462, 0.069], [-0.185, 0.069, 11.532]], "sites_fractional": [["O", 0.1182, 0.767, 0.8587], ["O", 0.7919, 0.7433, 0.517], ["O", 0.3372, 0.2047, 0.2652], ["O", 0.7066, 0.9534, 0.8864], ["Ta", 0.7586, 0.0328, 0.7546], ["O", 0.1551, 0.3359, 0.3327], ["O", 0.5485, 0.7643, 0.0001], ["O", 0.2209, 0.5112, 0.4683], ["O", 0.7241, 0.6568, 0.285], ["Ta", 0.0307, 0.7279, 0.7194], ["Al", 0.8258, 0.6588, 0.3939], ["Ta", 0.3819, 0.3739, 0.6882], ["O", 0.7359, 0.8805, 0.6654], ["O", 0.6821, 0.1717, 0.7386], ["Ta", 0.1095, 0.7738, 0.0186], ["O", 0.908, 0.5551, 0.1956], ["O", 0.7152, 0.5237, 0.6803], ["Ta", 0.4114, 0.7416, 0.104], ["O", 0.939, 0.1136, 0.1107], ["O", 0.0785, 0.5648, 0.7229], ["O", 0.5619, 0.2909, 0.9854], ["O", 0.4124, 0.5106, 0.6184], ["O", 0.1544, 0.2245, 0.1098], ["O", 0.2122, 0.02, 0.7269], ["Ta", 0.3775, 0.0558, 0.1672], ["O", 0.0431, 0.3511, 0.5389], ["Ta", 0.9892, 0.4795, 0.0666], ["Ta", 0.7694, 0.6163, 0.1369], ["O", 0.0777, 0.2318, 0.7688], ["O", 0.5348, 0.1942, 0.4173], ["O", 0.1722, 0.7007, 0.3223], ["O", 0.4124, 0.6818, 0.2511], ["O", 0.5469, 0.0945, 0.1798], ["O", 0.7501, 0.1417, 0.2924], ["Ta", 0.3784, 0.1471, 0.4282], ["Ta", 0.0495, 0.3968, 0.7513], ["O", 0.2151, 0.3756, 0.672], ["Al", 0.6789, 0.8178, 0.9446], ["Ta", 0.3643, 0.0509, 0.7265], ["Ta", 0.6937, 0.396, 0.9991], ["O", 0.5841, 0.7005, 0.593], ["O", 0.8779, 0.3173, 0.3581], ["Ta", 0.4138, 0.2803, 0.9519], ["O", 0.4033, 0.0563, 0.5688], ["O", 0.8638, 0.5314, 0.4689], ["Ta", 0.7938, 0.921, 0.5092], ["Ta", 0.064, 0.7898, 0.4081], ["Ta", 0.5152, 0.6333, 0.8857], ["Ta", 0.0909, 0.0762, 0.0798], ["O", 0.7557, 0.2931, 0.1154], ["O", 0.3865, 0.2042, 0.7893], ["O", 0.3777, 0.4133, 0.8468], ["O", 0.544, 0.3421, 0.6887], ["O", 0.7572, 0.3403, 0.8614], ["O", 0.2248, 0.0148, 0.1644], ["O", 0.4249, 0.9041, 0.125], ["O", 0.4427, 0.9446, 0.8026], ["O", 0.0218, 0.649, 0.039], ["O", 0.2549, 0.7566, 0.0788], ["O", 0.7463, 0.3161, 0.5552], ["O", 0.2085, 0.1537, 0.459], ["O", 0.827, 0.5002, 0.0054], ["Ta", 0.237, 0.3522, 0.1916], ["Ta", 0.1934, 0.3547, 0.4907], ["O", 0.3522, 0.2983, 0.523], ["Ta", 0.3019, 0.6129, 0.3604], ["O", 0.3752, 0.1308, 0.0188], ["O", 0.9634, 0.3395, 0.1452], ["O", 0.9375, 0.7354, 0.3363], ["O", 0.4249, 0.0156, 0.3399], ["O", 0.1487, 0.93, 0.3972], ["O", 0.1433, 0.4673, 0.1215], ["O", 0.4305, 0.6823, 0.7587], ["O", 0.5943, 0.495, 0.8797], ["O", 0.0209, 0.8993, 0.7084], ["O", 0.1049, 0.0573, 0.9232], ["O", 0.3491, 0.3561, 0.0728], ["O", 0.9039, 0.3875, 0.6884], ["O", 0.947, 0.9274, 0.4552], ["O", 0.6599, 0.7174, 0.8255], ["Ta", 0.0557, 0.0633, 0.7544], ["Ta", 0.6966, 0.349, 0.7072], ["O", 0.047, 0.9019, 0.0866], ["O", 0.0235, 0.1062, 0.5907], ["O", 0.0726, 0.7298, 0.5557], ["O", 0.901, 0.0709, 0.8052], ["Ta", 0.8735, 0.2242, 0.2146], ["O", 0.0252, 0.4249, 0.9087], ["Ta", 0.7205, 0.6868, 0.6715], ["Ta", 0.611, 0.0864, 0.325], ["O", 0.6746, 0.9458, 0.4003], ["Al", 0.447, 0.6577, 0.6094], ["O", 0.4072, 0.6108, 0.9998], ["O", 0.6429, 0.5224, 0.1012], ["O", 0.9962, 0.135, 0.322], ["O", 0.8824, 0.7013, 0.7374], ["Ta", 0.0702, 0.0665, 0.4441], ["O", 0.3682, 0.6915, 0.4837], ["O", 0.3238, 0.4705, 0.2788], ["O", 0.771, 0.7535, 0.0478], ["Ta", 0.8835, 0.3784, 0.5056], ["O", 0.7991, 0.0613, 0.5823]]}, "run_times": ["r²SCAN and HSE06 on the channel in our DFT code, 2 runs (3 to 12 atoms): 24 to 45 s each on 16 vCPUs (AMD EPYC, Intel Xeon).", "melt, quench and vibrations of the glass with PET-MAD, 6 runs (102 atoms): 797 to 1,451 s each on 4 vCPUs (AMD EPYC, Intel Xeon).", "r²SCAN relaxation of the glass in our DFT code, 6 runs (102 atoms): 92 to 294 s each on 16 vCPUs (AMD EPYC).", "levels of the glass in our DFT code, once with HSE06 and twice with dielectric-dependent PBE0, 6 runs (102 atoms): 207 to 438 s each on 16 vCPUs (AMD EPYC, Intel Xeon).", "melt and quench of the film with PET-MAD, 16 runs (128 atoms): 969 to 3,145 s each on 4 vCPUs (AMD EPYC, Intel Xeon).", "relaxation of the sheet on the film with PET-MAD and D3, 16 runs (164 atoms): 273 to 1,157 s each on 4 vCPUs (AMD EPYC, Intel Xeon).", "r²SCAN+rVV10 relaxation of the stack in our DFT code, 16 runs (164 atoms): 77 to 345 s each on 16 vCPUs (AMD EPYC, Intel Xeon)."]}